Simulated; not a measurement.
{"formula": "Na3LiTi2Si4O14·2H2O", "space_group": "C2/c", "property": "band gap", "method": {"name": "HSE06, without phonons or spin–orbit coupling, but for the values that name the coupling", "program": "dft"}, "notes": ["HSE06's band edges were sought on its k-mesh, at points where the ground state's bands lie at or near their edges, and where its own levels pointed to a narrower gap. So a place that symmetry doesn't fix is usually taken from those bands, and is only rough.", "Coordinates of k are in the reciprocal axes of the conventional cell."], "structure": {"cell": {"a": 28.466, "b": 8.567, "c": 5.206, "beta": 90.83}, "sites": [["Na", "4e", 0, 0.1453, 0.25], ["Na", "8f", 0.1653, 0.3117, 0.6154], ["Li", "4e", 0, 0.5104, 0.25], ["Ti", "8f", 0.1645, 0.0944, 0.1253], ["H", "8f", 0.0445, 0.1796, 0.7568], ["H", "8f", 0.0775, 0.0916, 0.5708], ["Si", "8f", 0.092, 0.4012, 0.0403], ["Si", "8f", 0.2363, 0.4072, 0.2083], ["O", "8f", 0.0371, 0.3724, 0.0181], ["O", "8f", 0.0447, 0.1023, 0.6206], ["O", "8f", 0.1099, 0.471, 0.3214], ["O", "8f", 0.1248, 0.249, 0.9892], ["O", "8f", 0.1357, 0.0713, 0.4333], ["O", "8f", 0.207, 0.0847, 0.7895], ["O", "8f", 0.2133, 0.2384, 0.2446], ["O", "8f", 0.2152, 0.4864, 0.9439]], "relaxed_in": "r²SCAN", "starting_structure": "a measured one from the Crystallography Open Database"}, "values": {"band_gap_eV": 5.41, "gap_type": "indirect, but nearly direct", "valence_top_at": "zone-boundary point k = (1, 0, 0)", "conduction_bottom_at": "near k = (0.5, 0.38, −0.31)", "least_direct_gap_eV": 5.42, "least_direct_gap_at": "near k = (0.93, 0, −0.26)", "band_gap_with_spin_orbit_eV": 5.41}, "ground_state": {"method": "r²SCAN", "program": "dft", "energy_above_hull_meV_per_atom": 0, "band_gap_eV": 4.11, "magnetic_order": "none"}, "notes_on_the_results": {"notes": ["Spin–orbit coupling doesn't change the gap in r²SCAN on this structure, and so is taken not to change HSE06's."], "on_the_method": {"known_error": "In our tests on 35 oxides of early transition metals to which it gave over 4 eV, HSE06's gap was always wider than the measured one, mostly an edge of absorption, by 1.0 eV on average."}}, "run_times": {"this_property": ["HSE06 single point with band energies (60 atoms, 12 k-points, bands at 8 k-points): 73 s on 16 vCPUs (AMD EPYC).", "r²SCAN+SOC single point with band energies (60 atoms, 18 k-points, with a search for the band edges over many further k-points): 36 s on 16 vCPUs (AMD EPYC).", "Together these used 29 vCPU-minutes.", "Of these, the runs added for a study of the band edges with spin–orbit coupling (methods run: r²SCAN+SOC) used 9.6 vCPU-minutes.", "A calculation may also rest on runs that weren't added for it."]}}